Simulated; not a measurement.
{"formula": "Mo4Cr5", "space_group": "I4/mmm", "property": "altermagnetism and spin splitting", "method": {"name": "r²SCAN", "program": "dft", "known_error": "Its classing of a given order agreed with a second analysis for all 137 antiferromagnets in our tests, so it is as sure as the calculated order and structure."}, "notes": ["The remaining notes are on the crystal's structure and ground state.", "r²SCAN puts the magnetic metals Cr, Fe and Co too low in energy beside many of their compounds, so one that has been made can seem unstable, most of all where that element is among its competing phases.", "r²SCAN can give a metal moments that are too large, or that the real one lacks, and can choose the wrong order.", "r²SCAN's large moments on Cr made several metals' volumes over 5% too large in our tests."], "values": {"is_altermagnet": false, "largest_spin_moment_within_a_sphere_μB": 2.67}, "structure": {"cell": {"a": 9.122, "c": 3.061}, "sites": [["Mo", "8i", 0.3299, 0, 0], ["Cr", "2a", 0, 0, 0], ["Cr", "8h", 0.3351, 0.3351, 0]], "relaxed_in": "r²SCAN", "starting_structure": "a calculated one from the Alexandria database"}, "ground_state": {"method": "r²SCAN", "program": "dft", "energy_above_hull_meV_per_atom": 121, "magnetic_order": "antiferromagnetic"}, "notes_on_the_results": {"notes": ["In the calculated order, spins are opposed in all of the Cr1–Cr2 pairs at 2.62 Å and in all of the Cr2–Cr2 pairs at 2.68 Å. An element's sites are numbered as they come in the structure. The real crystal's pattern can be another.", "It isn't an altermagnet, since a translation takes one spin's atoms to the other's, which makes the two spins' bands the same at every k-point. None of the orders that were searched is one."]}}